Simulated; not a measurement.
{"formula": "CuMn2O6", "space_group": "P-31m", "property": "magnetocrystalline anisotropy and orbital moments", "method": {"name": "r²SCAN with spin–orbit coupling, by second variation with a local stand-in for r²SCAN's exchange–correlation kernel in the spins' response", "program": "dft", "known_error": "On 20 ferromagnetic metals in our tests, given their measured structures and orders, it had the measured easy direction for 15 and the anisotropy constant within a factor of two for 10, but another order can reverse its sign."}, "notes": ["The finest k-mesh has 4,608 points, with 61 empty bands and a smearing of 0.1 eV.", "In the calculated order, spins are opposed in all of the Cu–Mn pairs at 2.90 Å and in none of the Mn–Mn pairs at 2.90 Å. The real crystal's pattern can be another.", "The remaining notes are on the crystal's structure and ground state.", "r²SCAN+U+rVV10 can choose the wrong magnetic order, or give one to a crystal that really has none."], "caution": "The crystal's structure or ground state is in some doubt; see the notes after the results.", "structure": {"cell": {"a": 5.019, "c": 4.151}, "sites": [["Cu", "1a", 0, 0, 0], ["Mn", "2c", "1/3", "2/3", 0], ["O", "6k", 0.3453, 0, 0.2281]], "relaxed_in": "r²SCAN+U+rVV10 (U = 3 eV on Cu and 1.7 eV on Mn)", "starting_structure": "a calculated one from the Alexandria database"}, "values": {"anisotropy_constant_MJ_per_m3": null}, "ground_state": {"method": "r²SCAN+U+rVV10", "program": "dft", "energy_above_hull_meV_per_atom": 223, "magnetic_order": "ferrimagnetic"}, "notes_on_the_results": {"notes": ["None of the figures below is given as a value, since it is an oxide or a halide that comes out as a metal, which is often false and then spoils the anisotropy.", "Spin–orbit coupling is added to the collinear state by second variation. In r²SCAN the spin moments within atomic spheres are Cu −0.87, Mn 2.52, O −0.26 μB. This calculation leaves out the U, so its moments and gap differ from the ground state's. The net spin moment gives μ₀M = 0.42 T. The magnetic atoms are taken to be those of Cu and Mn.", "The easy axis comes out as c. Spins at right angles to it, along [1 −1 0], cost 0.086 meV per magnetic atom more, so K = 0.46 MJ/m³, to within about 0.01 from the k-points and their smearing.", "Orbital moments within atomic spheres, in second variation, with the spins along c and then along [1 −1 0], and positive where parallel to the atom's spin: Cu 0.053 and 0.048; Mn −0.015 and −0.015 μB.", "The remaining notes are on the crystal's structure and ground state.", "The crystal comes out as a metal with its U, which suits insulators: a U favours moments, and an order of charges or orbitals that would open a gap can be missed."]}, "run_times": {"this_property": ["r²SCAN single point with force-theorem magnetic anisotropy, 2 runs (9 atoms, 576 k-points, spin-polarised): 22 s and 53 s (4,608-point k-mesh for the non-self-consistent bands) on 16 vCPUs (AMD EPYC).", "pymatgen, Ewald sums of magnetic dipoles: 1 s on 4 vCPUs (AMD EPYC).", "Together these used 20 vCPU-minutes."]}}